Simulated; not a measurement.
{"formula": "HfTe3", "space_group": "P2_1/m", "property": "core-level shift in X-ray photoemission", "of": {"line": "Hf 4f", "reference": "hafnium, in space group 194"}, "method": {"name": "r²SCAN without spin–orbit coupling, with a core electron lifted to the Fermi level on one atom in a supercell of 32 atoms, and the valence electrons relaxed (ΔSCF). Our own script subtracts the reference crystal's result", "program": "VASP 6.6.1", "known_error": "In our tests on 43 lines of metals it missed the measured shifts by 0.3 eV on average, and Pd's and Pt's in intermetallics were about 0.6 too high."}, "notes": ["A positive shift is a higher binding energy than the reference's. The initial-state part is from the level's depth in the ground state, and the screening part is positive where the hole is screened less well than in the reference. Satellites, vibrations and surfaces are left out.", "The level's depth is from the crystal's own cell, and the screening part from two runs of the supercell with the same settings, with the hole and without. There the hole's atom is a species of its own, and the others may have softer PAW files.", "The reference was calculated at its measured structure."], "structure": {"cell": {"a": 5.891, "b": 3.918, "c": 10.19, "beta": 98.04}, "sites": [["Hf", "2e", 0.2102, 0.25, 0.3334], ["Te", "2e", 0.0718, 0.25, 0.8291], ["Te", "2e", 0.5926, 0.25, 0.8346], ["Te", "2e", 0.7367, 0.25, 0.4487]], "relaxed_in": "r²SCAN+rVV10", "starting_structure": "a calculated one from the Materials Project"}, "values": {"binding_energy_from_the_fermi_level_eV": 15.13, "binding_energy_shift_eV": 0.93, "initial_state_part_eV": 0.78, "screening_part_eV": 0.14, "counted_from": "the Fermi level", "reference_counted_from": "the Fermi level"}, "ground_state": {"method": "r²SCAN+rVV10", "program": "our DFT code", "energy_above_hull_meV_per_atom": 13, "magnetic_order": "none"}, "run_times": {"this_property": ["VASP, r²SCAN ground state with its core levels, 2 runs: 29 s (2 atoms, 5,733 k-points) and 1.9 min (8 atoms, 392 k-points) on 16 vCPUs (AMD EPYC).", "VASP, r²SCAN ΔSCF core-level binding energy from a ground state and a core-hole run, 2 runs: 6.4 min (32 atoms, 24 k-points) and 8.0 min (36 atoms, 48 k-points) on 16 vCPUs (AMD EPYC).", "Together these used 4.5 vCPU-hours.", "Its runs, timed or not, include those on its reference."]}}